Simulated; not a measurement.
{"formula": "TiFeAl2", "space_group": "P4/mmm", "property": "relaxed structure and formation energy", "method": {"name": "r²SCAN", "program": "dft", "known_error": "On magnetic metals in our tests, it missed measured formation enthalpies by 0.08 eV per atom and volumes by 2% on average. Its competing phases and elements may have used any of our builds. Put on one zero, their energies agreed within 0.13 meV per atom in nine of ten, but about one magnetic run in fifty ended in another state."}, "notes": ["A learned potential took the relaxation's first steps, and DFT finished it. No distortion of lower symmetry was looked for, except any that an order of spins or orbitals brings, so the crystal may be unstable against one.", "The hull is built from a list of measured and predicted phases of these elements, in the same method. Most of those were relaxed by a learned potential and then loosely by DFT, which in a few left the potential's cell as it was.", "In our tests the cohesive energies of 22 transition metals missed by 0.4 eV per atom on average, and a compound carries its elements' errors in proportion.", "The states at the Fermi level are averaged over about 0.1 eV.", "The formation energy is relative to ω-Ti (lower in r²SCAN than its usual form), ferromagnetic bcc Fe and fcc Al.", "Our list of phases has no other structure of this formula, so none was compared.", "r²SCAN puts the magnetic metals Cr, Fe and Co too low in energy beside many of their compounds, so one that has been made can seem unstable, most of all where that element is among its competing phases. In our tests, the formation energies of CoSb, Co₂P, Zr₂Co, HfCo₂, FeGe, FeSi and Cr₃Si lay about 0.1 to 0.2 eV per atom above measured ones, but those of Pt's alloys with Cr or Fe (CrPt₃, FePt, FePt₃ and Fe₃Pt) lay about as far below.", "r²SCAN can give a metal moments that are too large, or that the real one lacks, and can choose the wrong order."], "values": {"formation_energy_eV_per_atom": -0.315, "energy_above_hull_meV_per_atom": 68, "cohesive_energy_eV_per_atom": 4.45, "band_gap_eV": 0.0, "states_at_fermi_level_per_eV_per_atom": 0.67, "unenhanced_sommerfeld_coefficient_mJ_per_K2_per_mol_of_atoms": 1.58, "density_g_per_cm3": 4.54, "volume_Å3_per_atom": 14.43, "magnetic_order": "antiferromagnetic", "kind_of_order_is_decided_in_this_method": true, "net_moment_μB_per_formula_unit": 0.0, "dimensions_of_bonding": 3, "is_polar": false, "nearest_neighbours_Å": {"Fe–Al": 2.62, "Ti–Ti": 2.75}, "neighbours": {"Ti": "4 Ti at 2.75 Å and 8 Al at 2.83 Å [cuboctahedron]", "Fe": "8 Al at 2.62 Å and 4 Fe at 2.75 Å [cuboctahedron]", "Al": "4 Fe at 2.62 Å, 4 Al at 2.75 Å and 4 Ti at 2.83 Å [cuboctahedron]"}, "shortest_distances_of_other_pairs_Å": {"Ti–Fe": 3.83}, "lowest_mixture_of_other_formulas": [{"formula": "TiAl2", "space_group": "I4_1/amd", "share_of_atoms": 0.583, "formation_energy_eV_per_atom": -0.471, "structure_is_from": "the Materials Project"}, {"formula": "Fe2Al", "space_group": "P-3m1", "share_of_atoms": 0.25, "formation_energy_eV_per_atom": -0.227, "structure_is_from": "Alexandria"}, {"formula": "Ti2Fe3Al", "space_group": "P6_3/mmc", "share_of_atoms": 0.167, "formation_energy_eV_per_atom": -0.31, "structure_is_by_analogy": true}], "energy_above_that_mixture_meV_per_atom": 68}, "structure": {"cell": {"a": 2.746, "c": 7.655}, "sites": [["Ti", "1a", 0, 0, 0], ["Fe", "1b", 0, 0, 0.5], ["Al", "2h", 0.5, 0.5, 0.2695]], "relaxed_in": "r²SCAN", "before_relaxation": {"source": "a calculated one from the Alexandria database", "space_group": "P4/mmm", "cell": {"a": 2.877, "c": 6.76}, "sites": [["Ti", "1a", 0, 0, 0], ["Fe", "1b", 0, 0, 0.5], ["Al", "2h", 0.5, 0.5, 0.2946]]}}, "run_times": {"relaxation_and_ground_state": ["The learned potential PET-OMat, first guess at the structure, which DFT may not use (4 atoms): 10 s on 4 vCPUs (Intel Xeon).", "r²SCAN single point, 37 runs: from 7 s (4 atoms, 144 k-points, spin-polarised) to 77 s (16 atoms, 196 k-points, spin-polarised, light settings) on 4 vCPUs (Intel Xeon), summing to 13 min.", "r²SCAN single point, 3 runs (16 atoms, spin-polarised): from 5 s (200 k-points, light settings) to 18 s (392 k-points) on 16 vCPUs, summing to 31 s.", "r²SCAN relaxation, 2 runs (4 atoms, spin-polarised): 19 s (726 k-points, 5 steps) and 29 s (648 k-points, 6 steps) on 4 vCPUs (Intel Xeon).", "r²SCAN relaxation, 11 runs (spin-polarised): from 5 s (8 atoms, 384 k-points, 6 steps) to 62 s (16 atoms, 243 k-points, 14 steps) on 16 vCPUs, summing to 4.2 min.", "r²SCAN single point with band energies (8 atoms, 784 k-points, bands at 198 k-points, spin-polarised): 20 s on 16 vCPUs (Intel Xeon).", "Together these used 2.3 vCPU-hours."]}}